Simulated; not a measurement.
{"formula": "La2Ni4GaGe3", "space_group": "P-4m2", "property": "relaxed structure and formation energy", "method": {"name": "r²SCAN", "program": "dft", "known_error": "On alloys and other crystals with few anions or none in our tests, it missed measured formation enthalpies by 0.05 eV per atom and volumes by 1.5% on average. Its competing phases and elements may have used any of our builds. Put on one zero, their energies agreed within 0.13 meV per atom in nine of ten, but about one magnetic run in fifty ended in another state."}, "notes": ["A learned potential took the relaxation's first steps, and DFT finished it. No distortion of lower symmetry was looked for, except any that an order of spins or orbitals brings, so the crystal may be unstable against one.", "The hull is built from a list of measured and predicted phases of these elements, in the same method. Most of those were relaxed by a learned potential and then loosely by DFT, which in a few left the potential's cell as it was.", "In our tests the cohesive energies of 22 transition metals missed by 0.4 eV per atom on average, and a compound carries its elements' errors in proportion.", "The states at the Fermi level are averaged over about 0.1 eV.", "A label such as Ni1 counts that element's sites, in the structure's order.", "Our list of phases has no other structure of this formula, so none was compared."], "values": {"formation_energy_eV_per_atom": -0.688, "energy_above_hull_meV_per_atom": 0, "cohesive_energy_eV_per_atom": 4.78, "band_gap_eV": 0.0, "states_at_fermi_level_per_eV_per_atom": 0.7, "unenhanced_sommerfeld_coefficient_mJ_per_K2_per_mol_of_atoms": 1.66, "density_g_per_cm3": 7.77, "volume_Å3_per_atom": 17.1, "magnetic_order": "none", "dimensions_of_bonding": 3, "is_polar": false, "nearest_neighbours_Å": {"Ni–Ge": 2.42, "Ni–Ga": 2.44, "La–Ni": 3.2}, "neighbours": {"La": "8 Ni at 3.20 Å, 6 Ge (4 at 3.20 and 2 at 3.23 Å) and 2 Ga at 3.23 Å [1 more Ge at 3.62 Å]", "Ni1 and Ni2": "4 Ge at 2.42 Å, 4 Ni at 2.96 Å and 4 La at 3.20 Å", "Ni3": "3 Ge (1 at 2.42 and 2 at 2.44 Å), 2 Ga at 2.44 Å and 4 La at 3.20 Å", "Ga": "4 Ni at 2.44 Å, 4 Ge at 2.96 Å and 4 La at 3.23 Å", "Ge1": "4 Ni at 2.44 Å, 4 Ga at 2.96 Å and 4 La at 3.23 Å", "Ge2": "5 Ni at 2.42 Å and 4 La at 3.20 Å [1 more La at 3.62 Å]"}, "shortest_distances_of_other_pairs_Å": {"Ge–Ge": 3.82}, "lowest_mixture_of_other_formulas": [{"formula": "LaNi2Ge2", "space_group": "I4/mmm", "share_of_atoms": 0.5, "formation_energy_eV_per_atom": -0.701, "structure_is_from": "the Materials Project"}, {"formula": "LaNi2GaGe", "space_group": "P4/nmm", "share_of_atoms": 0.5, "formation_energy_eV_per_atom": -0.657, "structure_is_by_analogy": true}], "energy_above_that_mixture_meV_per_atom": -9}, "structure": {"cell": {"a": 4.187, "c": 9.756}, "sites": [["La", "2g", 0, 0.5, 0.2478], ["Ni", "1a", 0, 0, 0], ["Ni", "1b", 0.5, 0.5, 0], ["Ni", "2g", 0, 0.5, 0.6278], ["Ga", "1c", 0.5, 0.5, 0.5], ["Ge", "1d", 0, 0, 0.5], ["Ge", "2g", 0, 0.5, 0.8763]], "relaxed_in": "r²SCAN", "before_relaxation": {"source": "a calculated one from the Alexandria database", "space_group": "P-4m2", "cell": {"a": 4.207, "c": 9.835}, "sites": [["La", "2g", 0, 0.5, 0.2478], ["Ni", "1a", 0, 0, 0], ["Ni", "1b", 0.5, 0.5, 0], ["Ni", "2g", 0, 0.5, 0.6298], ["Ga", "1c", 0.5, 0.5, 0.5], ["Ge", "1d", 0, 0, 0.5], ["Ge", "2g", 0, 0.5, 0.8761]]}}, "notes_on_the_results": {"notes": ["The formation energy is relative to double hcp La, ferromagnetic fcc Ni, α-Ga and diamond Ge.", "The relaxed crystal is itself among the listed phases, one from Alexandria.", "No lower state came from starting with parallel or opposed spins. The first, coarse run had moments, which died in the relaxation."]}, "run_times": {"relaxation_and_ground_state": ["The learned potential PET-OMat, first guess at the structure, which DFT may not use (10 atoms): 9 s on 4 vCPUs (AMD EPYC).", "r²SCAN single point, 17 runs: from 12 s (10 atoms, 196 k-points, light settings) to 64 s (20 atoms, 98 k-points, spin-polarised, light settings) on 4 vCPUs (AMD EPYC), summing to 7.3 min.", "r²SCAN single point, 2 runs (20 atoms, spin-polarised, light settings): 37 s (108 k-points) and 53 s (128 k-points) on 16 vCPUs (AMD EPYC).", "r²SCAN relaxation, 2 runs (10 atoms, 256 k-points, spin-polarised, 4 steps): 23 to 26 s each on 16 vCPUs (AMD EPYC).", "r²SCAN single point with band energies (10 atoms, 256 k-points, bands at 144 k-points): 18 s on 16 vCPUs (AMD EPYC).", "Together these used 72 vCPU-minutes."]}}